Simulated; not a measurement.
{"formula": "Fe5Co3", "space_group": "Im-3m", "property": "electric field gradients and quadrupole couplings", "method": {"name": "r²SCAN", "program": "dft", "known_error": "In our tests on 74 crystals, none a known magnet or with a U, 83 quadrupole couplings lay typically 10% from the measured ones, but small ones can be far off, and in four salts with nearly degenerate d orbitals Fe's Mössbauer splittings were mostly 1.6 to 3 times too large."}, "notes": ["The gradients are for atoms at rest. Vzz is the tensor's principal value of largest size. A coupling is the size of eQVzz/h, for the isotope's tabulated quadrupole moment Q (Stone, IAEA, INDC(NDS)-0833, 2021). A site's number counts its element's sites in the structure's order.", "The gradients are those of the magnetic state, whose order, uneven filling of the orbitals or slight distortion can give a site a gradient or an asymmetry that the structure's symmetry forbids. Where it makes a site's atoms differ, the largest is given. An NQR line leaves out the hyperfine field of that order, which would split it.", "The remaining notes are on the crystal's structure and ground state.", "r²SCAN can give a metal moments that are too large, or that the real one lacks, and can choose the wrong order."], "values": {"sites": {"Fe1": {"Vzz_1e21_V_per_m2": 0.0}, "Fe2": {"Vzz_1e21_V_per_m2": -2.35, "asymmetry": 0.0}, "Co": {"Vzz_1e21_V_per_m2": -1.33, "asymmetry": 0.0, "Vzz_axis": "along ⟨100⟩", "isotope": "59Co", "quadrupole_coupling_size_MHz": 13.5, "highest_NQR_line_MHz": 2.89}}}, "structure": {"cell": {"a": 5.672}, "sites": [["Fe", "2a", 0, 0, 0], ["Fe", "8c", 0.25, 0.25, 0.25], ["Co", "6b", 0, 0.5, 0.5]], "relaxed_in": "r²SCAN", "starting_structure": "a calculated one from the Materials Project"}, "ground_state": {"method": "r²SCAN", "program": "dft", "energy_above_hull_meV_per_atom": 0, "magnetic_order": "ferromagnetic"}, "notes_on_the_results": {"notes": ["Among the atoms of Co, Vzz lies along 3 different directions.", "By Löwdin's projections, Co's d orbitals hold 7.79 electrons, and dxy + dx²−y² − (dxz + dyz)/2 − dz² is −0.01, with z along the axis of Vzz. These counts move charge from anions to cations, so they compare only between sites with like neighbours, and to about 0.03 electron. A positive imbalance makes Vzz more positive, but uneven p orbitals, which aren't counted, often outweigh it.", "At Fe2, a coarser mesh of k-points may change the gradient by up to a quarter, or by 0.04 × 10²¹ V/m² where it is small."]}, "run_times": {"this_property": ["r²SCAN single point with electric field gradients (8 atoms, 17×17×17 k-mesh, spin-polarised): 35 s on 16 vCPUs (AMD EPYC).", "r²SCAN single point with electric field gradients (8 atoms, 13×13×13 k-mesh, spin-polarised): 51 s on 4 vCPUs (AMD EPYC).", "r²SCAN single point (8 atoms, 10×10×10 k-mesh, spin-polarised): 33 s on 4 vCPUs (AMD EPYC).", "Together these used 15 vCPU-minutes."]}}